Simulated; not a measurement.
{"formula": "Ru7IrO16", "space_group": "Immm", "property": "Mössbauer parameters", "of": {"nucleus": "99Ru"}, "method": {"name": "r²SCAN", "program": "dft", "known_error": "In our tests its isomer shifts missed 11 measured ones by 0.06 mm/s on average, of a range of 1.9."}, "notes": ["The parameters are for atoms at rest. Velocities are for the γ ray of 89.4 keV. The coupling is eQVzz, for the excited level's tabulated quadrupole moment Q of +231 mb (Stone, IAEA, INDC(NDS)-0833, 2021). A site's number counts its element's sites in the structure's order.", "The hyperfine field rests on the calculated magnetic order, leaves out its orbital and dipolar parts, which can be as large, and isn't given as a value. In our tests on two oxides, with parallel spins, it was 0.9 and 2.9 times the measured one.", "The isomer shift is against Ru metal, from the density at the nucleus by a straight line that is fitted to the measured shifts of 11 sites. Four of those are complex ions, which we calculated in salts of our own choice. We haven't compared this nucleus's calculated couplings with measured ones.", "Spin–orbit coupling is left out, which can move the gradients at and beside Ir. In our tests it moved some heavy elements' by next to nothing, and Bi's in Bi₂Se₃ by over half.", "The gradients are those of the magnetic state, whose order, uneven filling of the orbitals or slight distortion can give a site a gradient or an asymmetry that the structure's symmetry forbids.", "The gradient at Ru depends on how its open d shell is filled, which spin–orbit coupling, left out here, can change. In our tests on four salts of Fe with nearly degenerate d orbitals, the splittings were mostly 1.6 to 3 times too large.", "Where the asymmetry is near 1, the signs and Vzz's axis say little.", "The remaining notes are on the crystal's structure and ground state.", "Without a U, r²SCAN can turn an insulating oxide or halide with moments into a metal.", "The magnetic orders were compared without spin–orbit coupling, which is strong on Ru, and can change which is lowest.", "r²SCAN can give a metal moments that are too large, or that the real one lacks, and can choose the wrong order."], "values": {"sites": {"Ru1": {"isomer_shift_mm_per_s": -0.25, "quadrupole_coupling_mm_per_s": 0.79, "Vzz_1e21_V_per_m2": 10.2, "asymmetry": 0.72, "Vzz_axis": "along a (towards a neighbouring O)", "contact_hyperfine_field_T": null}, "Ru2": {"isomer_shift_mm_per_s": -0.25, "quadrupole_coupling_mm_per_s": 0.82, "Vzz_1e21_V_per_m2": 10.5, "asymmetry": 0.75, "Vzz_axis": "along a (towards a neighbouring O)", "contact_hyperfine_field_T": null}, "Ru3": {"isomer_shift_mm_per_s": -0.26, "quadrupole_coupling_mm_per_s": 0.83, "Vzz_1e21_V_per_m2": 10.8, "asymmetry": 0.79, "Vzz_axis": "along b (towards a neighbouring O)", "contact_hyperfine_field_T": null}, "Ru4": {"isomer_shift_mm_per_s": -0.24, "quadrupole_coupling_mm_per_s": 0.76, "Vzz_1e21_V_per_m2": 9.82, "asymmetry": 0.84, "Vzz_axis": "along b (towards a neighbouring O)", "contact_hyperfine_field_T": null}}, "mean_isomer_shift_mm_per_s": -0.25}, "structure": {"cell": {"a": 6.351, "b": 6.353, "c": 12.48}, "sites": [["Ru", "2a", 0, 0, 0], ["Ru", "4i", 0, 0, 0.2495], ["Ru", "4j", 0.5, 0, 0.1246], ["Ru", "4j", 0.5, 0, 0.3746], ["Ir", "2c", 0.5, 0.5, 0], ["O", "4e", 0.3042, 0, 0], ["O", "4f", 0.1944, 0.5, 0], ["O", "8l", 0, 0.1956, 0.1251], ["O", "8l", 0, 0.1943, 0.3746], ["O", "8m", 0.3055, 0, 0.2497]], "relaxed_in": "r²SCAN", "starting_structure": "an ordered model of a disordered alloy, made by putting other elements into a structure from the Materials Project or the Crystallography Open Database and relaxing it with the learned potential PET-OMat"}, "ground_state": {"method": "r²SCAN", "program": "dft", "energy_above_hull_meV_per_atom": 0, "magnetic_order": "ferrimagnetic"}, "notes_on_the_results": {"notes": ["At Ru1 the calculation gives a contact hyperfine field of +25.0 T, counted as positive along the crystal's net spin moment.", "At Ru2 the calculation gives a contact hyperfine field of +24.8 T, counted as positive along the crystal's net spin moment.", "At Ru3 the calculation gives a contact hyperfine field of −23.8 T, counted as positive along the crystal's net spin moment.", "At Ru4 the calculation gives a contact hyperfine field of −22.7 T, counted as positive along the crystal's net spin moment.", "By Löwdin's projections, Ru1's d orbitals hold 6.26 electrons, and dxy + dx²−y² − (dxz + dyz)/2 − dz² is +0.48, with z along the axis of Vzz; Ru2's d orbitals hold 6.27 electrons, and dxy + dx²−y² − (dxz + dyz)/2 − dz² is +0.46, with z along the axis of Vzz; Ru3's d orbitals hold 6.27 electrons, and dxy + dx²−y² − (dxz + dyz)/2 − dz² is +0.45, with z along the axis of Vzz. These counts move charge from anions to cations, so they compare only between sites with like neighbours, and to about 0.03 electron. A positive imbalance makes Vzz more positive, but uneven p orbitals, which aren't counted, often outweigh it."]}, "run_times": {"this_property": ["r²SCAN single point with electric field gradients, 2 runs (24 atoms, spin-polarised): 44 s (360 k-points) and 2.2 min (720 k-points) on 16 vCPUs (AMD EPYC).", "r²SCAN single point (24 atoms, 360 k-points, spin-polarised): 51 s on 16 vCPUs (AMD EPYC).", "Together these used 60 vCPU-minutes."]}}